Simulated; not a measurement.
{"property": "formation energy and charge levels of a defect in a 2D semiconductor or insulator", "host": "monolayer GaSe (GaSe type)", "formula": "GaSe", "defect": "an adatom of Co", "symbol": "Co_ad", "series": ["Adatoms on monolayer GaSe, with what is put in changing", "Monolayers with Co as an adatom, with the host changing"], "method": "Plane-wave PAW DFT in our DFT code, on a free-standing monolayer that repeats only in its plane, with no symmetry and no vibrations. r²SCAN+rVV10 made 115 rough relaxations in a cell of 48 sites at one k-point, from different sites, remade bonds, random moves and net spins, and from the lowest neutral shapes among 120 relaxations in a learned potential. The search had no starts from the learned potential PET-MAD. In 3,051 other cases its starts gave a neutral form over 0.1 eV (4% of a typical gap) below the other first starts' in 1.0%, and such a form of another defect in 2.4%. That test covered only neutral states. r²SCAN+rVV10 relaxed the lowest few at each charge in the main cell of 144 sites at Γ, and HSE06, which has no dispersion here, relaxed the lowest few of those, and each charge's shape at the next. r²SCAN+rVV10 also tried HSE06's lowest. rev-vdW-DF2 relaxed only r²SCAN+rVV10's lowest, or failing that HSE06's. Each of these three functionals has its own lattice, which is held. Forces were brought under 0.025 eV/Å. The charges from −2 to +2 were tried. The screened hybrid is a single point on HSE06's structure. It is r²SCAN with a share of exact exchange that follows the sheet's calculated screening, from 13% at short range to 100% at long range. Spin–orbit coupling is only in the values that name it, which are single points with any moment along the normal. Each listed charge's lowest state in the main cell was tested by our DFT code's search for lower electronic states. A charged cell is corrected to a lone defect by our own form of the dielectric-slab correction (after Komsa and others, Phys. Rev. X 4, 031044), with r²SCAN+rVV10's static polarisabilities and the far atoms' potentials.", "lab_check_and_known_error": "This kind missed its lab check for levels, sites and ionisation energies, and passed it for the type of doping. The levels were measured by tunnelling in Mo and W dichalcogenides on substrates, while these sheets are free, and are themselves uncertain by 0.1 to 0.35 eV. With spin–orbit shifts added, HSE06's one-electron levels missed 21 measured depths by 0.30 eV on average (14% of the gap, against a mark of 10%), mostly by being shallower, and ordered 87% of clearly different pairs rightly. Its charge transition levels missed 12 by 0.29 eV (15%), the screened hybrid's by 0.27 (14%), and both ordered only 55% rightly. HSE06 had the measured type of doping in 24 of 26 cases, and the site, shape or spin in 10 of 14, some of them measured on thicker crystals, and two hosts' ionisation energies missed by 3% on average. Before doubtful measurements were set aside those were 25 of 29, 10 of 15 and, for three hosts, 6%. No formation energy was checked against a measurement. In r²SCAN+rVV10, and mostly in Mo and W dichalcogenides, a cell about twice as large moved formation energies and levels by 0.02 eV on average (under 1% of the mean energy or gap), though a shallow carrier's can move by 0.2. In that functional VASP repeated 49 formation energies to 0.02 eV on average (0.7% of their mean size), and 99 levels to under 0.01 eV (0.3% of the gap). In 59 cases from across this kind, a search with three times the starts found an HSE06 state that was over 0.1 eV lower (4% of a typical gap) at 10 of 195 charges, by up to 0.85 eV, though at none in a Mo or W dichalcogenide.", "definitions": "A defect counts as named while its guests stay near their sites and no other atom leaves its own by most of a bond. Other defects of the same atoms, such as swaps, weren't searched in full. Charge transition levels are thermodynamic, between the lowest shapes and spins found at each charge, and include the weakly screened energy of charging a sheet in vacuum. Of the band gaps, only the screened hybrid's and G₀W₀'s have that energy too, so a level just beyond another method's edge (a negative depth) can be inside a free sheet's gap. The screened hybrid's depths can be a few tenths of an eV too large, as its gap is mostly wider than G₀W₀'s and lacks spin–orbit coupling. A substrate or a dielectric would narrow the gap, and make donors and acceptors shallower. A carrier spreads over the cell if its mean weight on the outer half of the atoms is over 60% of that on all. A charge that is only such a carrier isn't counted, and a method that doesn't hold a charge has no value for its levels. A defect that is positive at mid-gap acts as a donor, and one that is negative as an acceptor, while a neutral one may still be a deep trap. There two charges are given where a level lies within 0.1 eV, and a neutral defect's spread carrier counts as given up. The screening length is 2π times the in-plane polarisability. One-electron levels are Kohn–Sham eigenvalues above that method's valence band, aligned by the far atoms with no charge correction. They're among the ten bands on either side of the last filled one, less those that spread over the cell. Without spin or spin–orbit coupling each holds two electrons. HSE06's solid reservoirs have r²SCAN+rVV10's cells, which are scaled to its own minimum unless they hold layers, chains or molecules. In a limit that is rich in one of the host's elements, the monolayer sets the other's, and no further compound is considered. A method in which the monolayer is unstable against its elements has no such limits. Heights count from the bent sheet, and nearest atoms are in Å from the defect's middle, with z along the normal. Moments are Hirshfeld's. A small v is a vacancy.", "notes": ["The functionals differ over magnetic metals, and HSE06 suits them least, so formation energies from metallic Co are less sure, though the levels don't rest on that. In HSE06, r²SCAN+rVV10 and rev-vdW-DF2 that metal has 2.0, 1.7 and 1.6 μB, and a cohesion of 3.2, 4.9 and 5.2 eV an atom.", "In HSE06 neutral Co_ad is metastable, since a separate search found the same atom 1.09 eV lower inside the layer. No barrier between them was calculated.", "Co_ad(0) is counted, in r²SCAN+rVV10 and the runs that start from it, with another shape. There: One Co lies 2.26 Å from the sheet's middle plane, in a hollow, with 3 Se at 2.28, 2.36 and 2.44 Å and 3 Ga at 2.30, 2.42 and 2.59 Å.", "Co_ad(0) has another spin within 0.05 eV in HSE06, so its spin is undecided.", "Co_ad(0) has opposed moments in HSE06, which favours them, so it may be a broken-symmetry stand-in for the true spin state. Its largest moment is 1.9 μB there, and 1.2 in r²SCAN+rVV10.", "Co_ad(-2) fits the model of its charge poorly, so its correction is less sure.", "At the charge +2, HSE06 didn't hold a further hole at the defect.", "At the charge -2 the atoms ended as another defect than HSE06's, or didn't settle, in rev-vdW-DF2, so those values are left out.", "In the screened hybrid the charge -2 is stable over less than 0.15 eV, which is within the method's error."], "host_values": {"lattice_constants_Å": {"HSE06": [3.776], "r²SCAN+rVV10": [3.751], "rev-vdW-DF2": [3.793]}, "bonds_in_HSE06_Å": {"Ga–Ga": [2.46], "Ga–Se": [2.47]}, "band_gap_eV": {"HSE06": 2.85, "screened hybrid": 3.74, "r²SCAN+rVV10": 2.59, "rev-vdW-DF2": 1.86, "r²SCAN+rVV10 with spin–orbit coupling": 2.57, "G₀W₀ from r²SCAN, on HSE06's structure": 3.68}, "valence_band_from_the_vacuum_eV": {"HSE06": -6.31, "screened hybrid": -6.79, "r²SCAN+rVV10": -6.08, "rev-vdW-DF2": -6.02, "r²SCAN+rVV10 with spin–orbit coupling": -6.06}, "static_screening_length_in_r²SCAN+rVV10_Å": 37.5, "carriers_trapped_by_the_perfect_sheet": {"about": "In the same cells and methods, the sheet with no defect was searched for a pair of holes or of electrons that traps itself, from joined atoms and broken bonds, and in HSE06 for a single carrier, from a few distortions. A positive depth means that they are lower trapped than in the band, and a negative one that the state is metastable. No barrier to trapping was calculated, and none of this was checked against a measurement.", "states": [{"carriers": "two electrons", "structure_in_HSE06": "One Ga lies 0.44 Å inwards and 0.91 Å sideways from a site of Ga, with 2 Ga at 2.42 and 2.65 Å and 2 Se at 2.49 Å. From it, that site's other neighbours are 1 Se at 3.48 Å. One Ga lies 0.45 Å inwards and 0.92 Å sideways from a site of Ga, with 2 Ga at 2.42 and 2.65 Å and 2 Se at 2.48 and 2.50 Å. From it, that site's other neighbours are 1 Se at 3.50 Å. Those two sites are 4.51 Å apart.", "transition": "(0/-2)", "below_the_conduction_band_eV": {"HSE06": -0.55, "screened hybrid": -0.11, "r²SCAN+rVV10": -0.57}}, {"carriers": "a hole", "structure_in_HSE06": "No bond is made or broken. The largest moment is 0.08 μB, on Se.", "transition": "(+1/0)", "above_the_valence_band_eV": {"HSE06": -0.27, "screened hybrid": 0.17}}, {"carriers": "two holes", "structure_in_HSE06": "Of the host's atoms, these have drawn apart: Ga–Ga from 2.46 to 4.26 Å.", "transition": "(+2/0)", "above_the_valence_band_eV": {"HSE06": -0.57, "screened hybrid": -0.21, "r²SCAN+rVV10": -0.91}}]}, "formation_energy_eV_per_formula_unit": {"HSE06": -1.42, "r²SCAN+rVV10": -1.26, "rev-vdW-DF2": -1.06}}, "formation_energy_when_neutral_eV": {"caution": "Some of these results are doubtful; see the notes after them.", "from hcp Co": {"HSE06": 2.27, "r²SCAN+rVV10": 2.69, "rev-vdW-DF2": 2.46}, "notes_on_the_results": {"caution": ["At the charge 0, r²SCAN+rVV10 has another shape or spin than HSE06, and rev-vdW-DF2 starts from that."]}}, "energy_released_as_the_free_neutral_atom_joins_the_sheet_eV": {"HSE06": 0.97, "r²SCAN+rVV10": 2.2, "rev-vdW-DF2": 2.71}, "charge_with_the_Fermi_level_at_mid_gap": {"HSE06": "+1", "screened hybrid": "+1", "r²SCAN+rVV10": "0", "rev-vdW-DF2": "0"}, "charges_stable_within_the_gap": {"HSE06": [1, 0, -1], "screened hybrid": [1, 0, -1, -2]}, "charge_transition_levels": [{"transition": "(+1/0)", "caution": "Some of these results are doubtful; see the notes after them.", "from_the_vacuum_eV": {"HSE06": -4.52, "screened hybrid": -4.65, "r²SCAN+rVV10": -5.06, "rev-vdW-DF2": -5.67, "r²SCAN+rVV10 with spin–orbit coupling": -5.07}, "above_the_valence_band_eV": {"HSE06": 1.79, "screened hybrid": 2.14, "r²SCAN+rVV10": 1.02, "rev-vdW-DF2": 0.35, "r²SCAN+rVV10 with spin–orbit coupling": 0.99}, "below_the_conduction_band_eV": {"HSE06": 1.06, "screened hybrid": 1.6, "r²SCAN+rVV10": 1.57, "rev-vdW-DF2": 1.51, "r²SCAN+rVV10 with spin–orbit coupling": 1.58}, "notes_on_the_results": {"caution": ["At the charge 0, r²SCAN+rVV10 has another shape or spin than HSE06, and rev-vdW-DF2 starts from that."]}}, {"transition": "(0/-1)", "caution": "Some of these results are doubtful; see the notes after them.", "from_the_vacuum_eV": {"HSE06": -3.73, "screened hybrid": -3.77, "r²SCAN+rVV10": -3.62, "r²SCAN+rVV10 with spin–orbit coupling": -3.62}, "above_the_valence_band_eV": {"HSE06": 2.58, "screened hybrid": 3.02, "r²SCAN+rVV10": 2.46, "r²SCAN+rVV10 with spin–orbit coupling": 2.44}, "below_the_conduction_band_eV": {"HSE06": 0.26, "screened hybrid": 0.71, "r²SCAN+rVV10": 0.13, "r²SCAN+rVV10 with spin–orbit coupling": 0.13}, "notes_on_the_results": {"caution": ["At the charge 0, r²SCAN+rVV10 has another shape or spin than HSE06, and rev-vdW-DF2 starts from that. At the charge -1 the same atoms were 1.0 eV lower as another defect, in HSE06, which isn't counted."]}}, {"transition": "(-1/-2)", "caution": "Some of these results are doubtful; see the notes after them.", "from_the_vacuum_eV": {"HSE06": -3.09, "screened hybrid": -3.18, "r²SCAN+rVV10": -3.14, "r²SCAN+rVV10 with spin–orbit coupling": -3.14}, "above_the_valence_band_eV": {"HSE06": 3.22, "screened hybrid": 3.62, "r²SCAN+rVV10": 2.94, "r²SCAN+rVV10 with spin–orbit coupling": 2.92}, "below_the_conduction_band_eV": {"HSE06": -0.38, "screened hybrid": 0.12, "r²SCAN+rVV10": -0.35, "r²SCAN+rVV10 with spin–orbit coupling": -0.35}, "notes_on_the_results": {"caution": ["In HSE06 the perfect sheet's own level for trapped electrons is deeper than this one or within 0.2 eV of it, so in this step the defect holds them little better, if at all. At the charge -1 the same atoms were 1.0 eV lower as another defect, in HSE06, which isn't counted. At the charge -2 the same atoms were 0.5 eV lower as another defect, in r²SCAN+rVV10, which isn't counted."]}}], "agreement_of_the_methods": "HSE06, r²SCAN+rVV10 and rev-vdW-DF2 agree on the sign of the formation energy from the elements, and span 0.42 eV, or 16% of the largest. HSE06, screened hybrid, r²SCAN+rVV10 and rev-vdW-DF2 disagree on its charge at mid-gap. From the vacuum, the 4 functionals' (+1/0) levels span 1.15 eV, or 40% of HSE06's gap. From the vacuum, the 3 functionals' (0/-1) levels span 0.15 eV, or 5% of HSE06's gap. From the vacuum, the 3 functionals' (-1/-2) levels span 0.09 eV, or 3% of HSE06's gap.", "states": [{"charge": 1, "method": "HSE06", "net_spin_μB": 2, "structure": "One Co lies 1.09 Å beyond the sheet's outer plane of atoms, in line with a site of Ga along the normal, with 1 Ga at 2.44 Å and 3 Se at 2.46 Å.", "largest_moments_μB": ["Co 1.94"], "Bader_charges_e": ["Co +0.56"], "one_electron_levels_in_the_gap_eV": {"HSE06": ["2.64: up, empty, 41% on Ga, 39% on Se, 20% on Co"], "r²SCAN+rVV10 with spin–orbit coupling": ["2.27 (×3): empty", "2.41: empty", "2.50 (×4): empty"]}, "charge_correction_eV": 0.78, "nearest_atoms": ["Co 0.00 0.00 3.41", "Ga 0.00 0.00 0.97", "Se 1.90 -1.09 2.30", "Se 0.00 2.19 2.30", "Se -1.90 -1.09 2.30"], "next_states_found": [{"higher_by_eV": {"HSE06": 0.35}, "net_spin_μB": 2, "structure": "One Co lies 0.27 Å beyond the sheet's outer plane of atoms, in a hollow, with 3 Se at 2.37 Å and 3 Ga at 2.66 (×2) and 2.67 Å."}]}, {"charge": 0, "method": "HSE06", "net_spin_μB": 1, "structure": "One Ga lies 0.47 Å inwards and 1.02 Å sideways from a site of Ga, with 1 Co at 2.42 Å, 1 Ga at 2.44 Å and 2 Se at 2.67 Å. From it, that site's other neighbours are 1 Se at 3.93 Å. One Co lies 1.67 Å outwards and 0.10 Å sideways from a site of Ga, with 3 Se at 2.36 and 2.42 (×2) Å and 1 Ga at 2.42 Å.", "largest_moments_μB": ["Co 1.94", "Ga -0.31", "Ga -0.13", "Se -0.08", "Ga -0.05", "Ga -0.05"], "Bader_charges_e": ["Ga +0.38", "Co +0.49"], "one_electron_levels_in_the_gap_eV": {"HSE06": ["2.20: up, empty, 62% on Ga, 37% on Se", "0.00: down, filled, 61% on Se, 34% on Ga, 5% on Co", "1.22: down, filled, 60% on Ga, 38% on Se"], "r²SCAN+rVV10 with spin–orbit coupling": ["0.02: filled", "0.06: filled", "0.18: filled", "0.31: filled", "0.42: filled", "0.74: filled", "0.87: filled", "2.10: empty", "2.39: empty", "2.50: empty"]}, "nearest_atoms": ["Ga 0.00 -0.71 0.76", "Co 0.00 0.41 2.91", "Se 0.00 2.75 2.61", "Se 2.02 -0.86 2.51", "Se -2.02 -0.86 2.51", "Ga 0.00 0.31 -1.45", "Ga 1.87 -3.02 1.23", "Ga -1.87 -3.02 1.23", "Ga -1.88 -2.95 -1.23", "Ga 1.88 -2.95 -1.23", "Se 0.00 -4.11 2.40", "Ga 1.86 3.58 1.30", "Ga -1.87 3.58 1.30", "Se -1.95 -0.82 -2.48", "Se 1.95 -0.82 -2.48", "Ga 3.78 0.32 1.24", "Ga -3.78 0.32 1.24"], "next_states_found": [{"higher_by_eV": {"HSE06": 0.0}, "net_spin_μB": 1, "structure": "One Co lies 2.38 Å from the sheet's middle plane, in a hollow, with 3 Ga at 2.30, 2.53 and 2.76 Å and 3 Se at 2.31, 2.39 and 2.52 Å. Of the host's atoms, these have drawn apart: Ga–Se from 2.47 to 3.16 Å."}, {"higher_by_eV": {"HSE06": 0.0}, "net_spin_μB": 3, "structure": "One Ga lies 0.48 Å inwards and 1.04 Å sideways from a site of Ga, with 1 Co at 2.42 Å, 1 Ga at 2.44 Å and 2 Se at 2.68 Å. From it, that site's other neighbours are 1 Se at 3.96 Å. One Co lies 1.64 Å outwards and 0.11 Å sideways from a site of Ga, with 3 Se at 2.36 and 2.42 (×2) Å and 1 Ga at 2.42 Å."}]}, {"charge": -1, "method": "HSE06", "net_spin_μB": 2, "structure": "One Se lies 0.77 Å outwards and 0.65 Å sideways from a site of Se, with 1 Co at 2.39 Å and 2 Ga at 2.43 and 2.53 Å. From it, that site's other neighbours are 1 Ga at 3.55 Å. One Co lies 0.16 Å beyond the sheet's outer plane of atoms, in a hollow, with 3 Ga at 2.32, 2.45 and 2.89 Å and 3 Se at 2.39, 2.47 and 2.61 Å. Of the host's atoms, these have drawn apart: Ga–Se from 2.47 to 3.10 Å. The sheet bends by 0.2 Å across the cell.", "largest_moments_μB": ["Co 1.82"], "Bader_charges_e": ["Se -0.74", "Co +0.29"], "one_electron_levels_in_the_gap_eV": {"HSE06": ["0.05 (×2): up, filled, 64% on Se, 34% on Ga", "0.10: up, filled, 66% on Se, 19% on Ga, 15% on Co", "1.69: up, filled, 46% on Ga, 40% on Se, 14% on Co", "0.04 (×2): down, filled, 62% on Se, 34% on Ga", "0.19: down, filled, 48% on Co, 34% on Se, 18% on Ga", "0.57: down, filled, 46% on Co, 44% on Se, 10% on Ga", "0.89: down, filled, 42% on Ga, 33% on Se, 24% on Co"], "r²SCAN+rVV10 with spin–orbit coupling": ["0.03 (×4): filled", "0.04: filled", "0.17: filled", "0.46: filled", "0.60: filled", "0.80: filled", "0.91: filled", "1.74: filled", "2.52 (×3): empty"]}, "charge_correction_eV": 0.73, "nearest_atoms": ["Se -0.39 -1.08 3.22", "Co 0.39 1.08 2.58", "Ga -1.62 0.24 1.44", "Ga 0.07 -2.75 1.51", "Ga 1.84 0.42 0.89", "Se 2.06 2.89 2.76", "Se -1.72 2.63 2.51", "Ga 0.22 3.70 1.37", "Se -1.82 -4.06 2.44", "Se -3.74 -0.67 2.47", "Se 3.78 -0.61 2.26", "Se 2.06 -3.95 2.39"], "next_states_found": [{"higher_by_eV": {"HSE06": 0.05}, "net_spin_μB": 2, "structure": "One Se lies 1.35 Å outwards and 0.73 Å sideways from a site of Se, with 1 Co at 2.30 Å and 1 Ga at 2.38 Å. From it, that site's other neighbours are 2 Ga at 3.64 Å. One Co lies 0.43 Å outwards and 1.34 Å sideways from a site of Se, with 3 Se at 2.30 and 2.74 (×2) Å and 2 Ga at 2.34 Å. Around a taken site of Se, Ga–Ga has closed from 3.78 to 3.12 Å. The sheet bends by 0.1 Å across the cell."}, {"higher_by_eV": {"HSE06": 0.21}, "net_spin_μB": 0, "structure": "One Co lies 0.29 Å beyond the sheet's outer plane of atoms, in a hollow, with 1 Ga at 2.28 Å and 3 Se at 2.33 (×2) and 2.68 Å. Of the host's atoms, these have drawn apart: Ga–Se from 2.47 to 3.15 Å and Ga–Se from 2.47 to 3.86 Å. Its moments are opposed (a broken-symmetry state), so this isn't a true gap between multiplets."}]}, {"charge": -2, "method": "HSE06", "net_spin_μB": 1, "structure": "One Co lies 0.16 Å beyond the sheet's outer plane of atoms, in a hollow, with 3 Se at 2.35 (×2) and 2.83 Å and 3 Ga at 2.43, 2.69 and 2.93 Å. Of the host's atoms, these have drawn together: Ga–Ga from 3.78 to 2.48 Å. Of the host's atoms, these have drawn apart: Ga–Se from 2.47 to 3.34 Å, Ga–Se from 2.47 to 3.39 Å and Ga–Se from 2.47 to 3.56 Å.", "largest_moments_μB": ["Co 1.59", "Ga -0.19", "Se -0.06", "Se -0.06"], "Bader_charges_e": ["Co +0.26"], "one_electron_levels_in_the_gap_eV": {"HSE06": ["0.04: up, filled, 61% on Se, 34% on Ga, 5% on Co", "0.13: up, filled, 61% on Se, 35% on Ga", "0.17: up, filled, 60% on Se, 35% on Ga", "0.35: up, filled, 72% on Se, 16% on Co, 13% on Ga", "1.42: up, filled, 57% on Ga, 41% on Se", "0.07 (×2): down, filled, 46% on Se, 29% on Co, 26% on Ga", "0.19: down, filled, 65% on Se, 33% on Ga", "0.45: down, filled, 65% on Co, 24% on Se, 12% on Ga", "0.78: down, filled, 54% on Co, 35% on Se, 11% on Ga", "1.20: down, filled, 40% on Ga, 36% on Se, 24% on Co", "1.50: down, filled, 57% on Ga, 30% on Se, 13% on Co"], "r²SCAN+rVV10 with spin–orbit coupling": ["0.03: filled", "0.08 (×2): filled", "0.20 (×2): filled", "0.24: filled", "0.32 (×2): filled", "0.71: filled", "0.91: filled", "1.06: filled", "1.22: filled", "1.41 (×2): filled", "2.49: empty"]}, "charge_correction_eV": 2.91, "nearest_atoms": ["Co 0.00 0.00 2.59", "Se -2.33 0.27 2.78", "Se 2.30 0.12 3.09", "Ga 0.34 1.78 0.96", "Ga 1.83 -1.60 1.44", "Se -0.16 -2.82 2.47", "Ga -2.06 -1.67 1.35", "Ga 2.80 1.72 1.24", "Se -0.21 3.76 2.41"], "next_states_found": [{"higher_by_eV": {"HSE06": 0.11}, "net_spin_μB": 1, "structure": "One Ga lies 0.87 Å inwards and 1.14 Å sideways from a site of Ga, with 1 Co at 2.34 Å, 2 Ga at 2.42 and 2.86 Å and 1 Se at 2.90 Å. From it, that site's other neighbours are 2 Se at 3.47 and 4.01 Å. One Co lies 1.22 Å outwards and 0.33 Å sideways from a site of Ga, with 1 Ga at 2.34 Å and 3 Se at 2.37, 2.39 and 2.49 Å. The sheet bends by 0.1 Å across the cell."}]}], "lowest_neutral_shapes_of_the_search": [{"method": "r²SCAN+rVV10, roughly, in the small cell", "above_the_lowest_eV": 0.0, "net_spin_μB": 1, "structure": "One Co lies 2.26 Å from the sheet's middle plane, in a hollow, with 3 Se at 2.28, 2.35 and 2.43 Å and 3 Ga at 2.31, 2.42 and 2.56 Å."}, {"method": "r²SCAN+rVV10, roughly, in the small cell", "above_the_lowest_eV": 0.35, "net_spin_μB": 1, "structure": "One Co lies 0.39 Å beyond the sheet's outer plane of atoms, in a hollow, with 1 Ga at 2.13 Å and 3 Se at 2.29 (×2) and 2.56 Å. Of the host's atoms, these have drawn apart: Ga–Se from 2.46 to 3.26 Å (×2)."}, {"method": "r²SCAN+rVV10, roughly, in the small cell", "above_the_lowest_eV": 0.4, "net_spin_μB": 3, "structure": "One Ga lies 0.49 Å inwards and 1.03 Å sideways from a site of Ga, with 1 Co at 2.36 Å, 1 Ga at 2.42 Å and 2 Se at 2.71 Å. From it, that site's other neighbours are 1 Se at 3.86 Å. One Co lies 1.59 Å outwards and 0.07 Å sideways from a site of Ga, with 3 Se at 2.32 and 2.38 (×2) Å and 1 Ga at 2.36 Å."}, {"method": "r²SCAN+rVV10, roughly, in the small cell", "above_the_lowest_eV": 0.83, "net_spin_μB": 3, "structure": "One Co lies 0.10 Å beyond the sheet's outer plane of atoms, in a hollow, with 3 Se at 2.30, 2.41 and 2.51 Å and 3 Ga at 2.39, 2.50 and 2.92 Å. Of the host's atoms, these have drawn apart: Ga–Se from 2.46 to 3.39 Å."}], "run_times": ["r²SCAN+rVV10 single point in our DFT code (48 atoms): 17 s on 4 vCPUs (AMD EPYC).", "r²SCAN+rVV10 rough relaxations of the search, up to eight in turn, in our DFT code, 22 runs (49 atoms): 105 to 10,330 s each on 4 vCPUs (AMD EPYC 9755).", "relaxations with a learned potential, and not DFT (49 atoms): 11 s on one shared H100.", "r²SCAN+rVV10 single point in our DFT code, 6 runs (144 to 145 atoms): 81 to 578 s each on 16 vCPUs (AMD EPYC, AMD EPYC 9755).", "r²SCAN+rVV10 relaxation in our DFT code, 21 runs (145 atoms): 761 to 4,919 s each on 16 vCPUs (AMD EPYC 9755).", "HSE06 single point in our DFT code (144 atoms): 14 s on one H200.", "HSE06 relaxation in our DFT code, 22 runs (145 atoms): 26 to 113 s each on one H100.", "HSE06 search for a lower electronic state in our DFT code, 6 runs (145 atoms): 65 to 98 s each on one H100.", "r²SCAN+rVV10 search for a lower electronic state in our DFT code, in which at least one calculation stopped for want of memory, 5 runs (145 atoms): 716 to 1,146 s each on 16 vCPUs (AMD EPYC 9755).", "r²SCAN+rVV10 search for a lower electronic state in our DFT code, 5 runs (145 atoms): 28 to 45 s each on one H100.", "screened hybrid single point in our DFT code (144 atoms): 58 s on one H200.", "screened hybrid single point with a search for a lower electronic state in our DFT code, 4 runs (145 atoms): 246 to 356 s each on one H100.", "rev-vdW-DF2 single point in our DFT code (144 atoms): 47 s on 16 vCPUs (AMD EPYC).", "rev-vdW-DF2 relaxation with a search for a lower electronic state in our DFT code, 4 runs (145 atoms): 619 to 1,233 s each on 16 vCPUs (AMD EPYC 9755).", "r²SCAN+rVV10 spin–orbit single point in our DFT code (144 atoms): 21 s on one H200.", "r²SCAN+rVV10 spin–orbit single point with a search for a lower electronic state in our DFT code, 4 runs (145 atoms): 74 to 123 s each on one H100.", "r²SCAN+rVV10 search for a lower electronic state in our DFT code (145 atoms): 1,452 s on 16 vCPUs (AMD EPYC 9755)."]}